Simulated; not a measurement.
{"formula": "Co(VO)2(PO4)2", "space_group": "P2_1/c", "property": "magnetic ground state among collinear orders", "method": {"name": "r²SCAN+U (U = 2.3 eV on Co and 1 eV on V)", "program": "dft", "known_error": "On oxides and halides with a U in our tests, it told rightly whether a magnet has a net moment or is an antiferromagnet in 158 of 184, missed measured ordered moments by 0.3 μB on average, and gave an order to 10 of 11 that really have none. Its competing phases and elements may have used one too. Put on one zero, their energies agreed within 0.13 meV per atom in nine of ten, but about one magnetic run in fifty ended in another state."}, "notes": ["The moments are spins alone, and a site's is that within a sphere whose radius is about 0.4 of its atom's shortest bond.", "A label such as O3 counts that element's sites, in the structure's order.", "In our tests on oxides, the gap in r²SCAN with a U missed measured ones by 0.5 eV on average, and was about as often too wide as too narrow."], "caution": "Some of these results are doubtful; see the notes after them.", "values": {"magnetic_order": "antiferromagnetic", "kind_of_order_is_decided_in_this_method": true, "net_moment_μB_per_formula_unit": 0.0, "site_moments_μB": {"Co": [2.61, -2.61], "V": [0.76, -0.76], "O3": [0.08, -0.08]}, "list_of_orders": [{"order": "the ground state's order (spins opposed in none of the Co–V pairs at 2.91 Å, all of the V–V pairs at 4.91 Å, none at 5.07 Å and all at 5.10 Å)", "energy_meV_per_magnetic_atom": -1.8}, {"order": "spins opposed in half of the Co–V pairs at 2.91 Å, half of the V–V pairs at 4.91 Å, half at 5.07 Å and all at 5.10 Å", "energy_meV_per_magnetic_atom": -1.8}, {"order": "parallel spins", "energy_meV_per_magnetic_atom": 0}, {"order": "spins opposed in all of the Co–V pairs at 2.91 Å, all of the V–V pairs at 4.91 Å, none at 5.07 Å and all at 5.10 Å", "energy_meV_per_magnetic_atom": 9.9}, {"order": "Co opposed to V (spins opposed in all of the Co–V pairs at 2.91 Å, none of the V–V pairs at 4.91 Å, none at 5.07 Å and none at 5.10 Å)", "energy_meV_per_magnetic_atom": 11.2}]}, "structure": {"cell": {"a": 6.341, "b": 7.333, "c": 7.349, "beta": 89.9}, "sites": [["Co", "2a", 0, 0, 0], ["V", "4e", 0.2592, 0.2203, 0.3304], ["P", "4e", 0.2512, 0.6218, 0.1253], ["O", "4e", 0.0572, 0.7502, 0.6199], ["O", "4e", 0.2245, 0.0055, 0.7923], ["O", "4e", 0.2334, 0.1628, 0.1135], ["O", "4e", 0.2617, 0.5089, 0.9519], ["O", "4e", 0.4434, 0.7451, 0.1448]], "relaxed_in": "r²SCAN+U (U = 2.3 eV on Co and 1 eV on V)", "starting_structure": "a calculated one from the Materials Project"}, "ground_state": {"method": "r²SCAN+U", "program": "dft", "energy_above_hull_meV_per_atom": 0}, "notes_on_the_results": {"notes": ["By their coarse meshes of k-points, the list's energies can be several meV off.", "Spins are parallel out to 3.70 Å, and opposed in all of the V–V pairs at 4.91 Å and in none at 5.07 Å. The spins form (100) layers 1.6 to 3.1 Å apart, three up and three down.", "This is the lowest state found from 19 collinear starts. The list's distances and energies, per Co or V atom, are from rougher runs with fewer k-points, on the structure relaxed from parallel spins. With the full k-points, and relaxed only where that promised a gain, this state lies 1.8 meV per Co or V atom below parallel spins. Relaxing this order promised next to no gain, so its structure is the one to which the parallel start relaxed. The list leaves out further states, from +0.2 up.", "The electrons with a U may settle in several states, and this is the lowest that a search found in this cell."]}}